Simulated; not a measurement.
{"formula": "ScNi2Al", "space_group": "Fm-3m", "property": "surface energy and work function", "of": {"face": "(1 0 0)", "terminations": ["2 Ni, with ScAl at 1.50 Å beneath it as cut", "ScAl, with 2 Ni at 1.50 Å beneath it as cut"]}, "method": {"name": "r²SCAN on a slab", "program": "dft", "known_error": "In our r²SCAN tests, work functions were 0.2 eV too low on average and up to 0.7 (37 faces of 16 crystals), and five elements' mean surface energies within 21% of measurement; compounds' are untested."}, "notes": ["The slab has no spin, so any moment that Ni would take up at the face is left out.", "The surface stress is rough: in our test on one face of a metal, it went from 0.8 to 1.9 N/m with the mesh and the thickness.", "The cut breaks 22.2 Ni–Al (2.60 Å), 22.2 Sc–Ni (2.60 Å), 11.1 Ni–Ni (3.00 Å) and 11.1 Sc–Al (3.00 Å) bonds per nm², for the two new faces together.", "The slab's two sides differ, so its energy and stress are their means, and any pair of numbers is in the order of the terminations.", "The slab is bare and stoichiometric. A learned potential (PET-OMat) chose its cut and starting positions, from which r²SCAN relaxed it, with its middle held. A reconstruction may have been missed, and no other thickness was tried."], "structure": {"cell": {"a": 6.007}, "sites": [["Sc", "4a", 0, 0, 0], ["Ni", "8c", 0.25, 0.25, 0.25], ["Al", "4b", 0.5, 0.5, 0.5]], "relaxed_in": "r²SCAN", "starting_structure": "a calculated one from the Materials Project", "slab": {"atoms": 20, "thickness_A": 15.0, "surface_cell": {"a": 4.25, "b": 4.25, "gamma": 90.0}}}, "values": {"mean_surface_energy_J_per_m2": 2.13, "work_function_eV": [4.54, 3.57], "mean_tensile_surface_stress_averaged_over_directions_N_per_m": 2.4, "outer_atoms_move_out_from_slab_middle_A": [{"Ni": -0.15}, {"Sc": 0.12, "Al": -0.14}]}, "ground_state": {"method": "r²SCAN", "program": "dft", "energy_above_hull_meV_per_atom": 0, "magnetic_order": "none"}, "notes_on_the_results": {"notes": ["Another cut of this face gives 2.16 J/m²."]}, "run_times": {"this_property": ["The learned potential PET-OMat, first guess at the structure, which DFT may not use (4 atoms): 8 s on 4 vCPUs (AMD EPYC).", "The learned potential PET-OMat, screening and relaxations of candidate slabs, 3 runs (at most 112 atoms): from 23 s (1 face) to 89 s (8 faces) on 16 vCPUs, summing to 2.5 min.", "r²SCAN relaxation in a fixed cell, 4 runs (cell with vacuum): from 16 s (20 atoms, 81 k-points, 5 steps) to 39 s (40 atoms, 36 k-points, 4 steps) on 16 vCPUs (AMD EPYC), summing to 1.8 min.", "r²SCAN single point, 4 runs (cell with vacuum): from 20 s (20 atoms, 169 k-points) to 49 s (28 atoms, 117 k-points) on 16 vCPUs (AMD EPYC), summing to 2.3 min.", "r²SCAN single point, 4 runs: from 25 s (4 atoms, 3,211 k-points) to 48 s (4 atoms, 3,627 k-points) on 4 vCPUs (AMD EPYC), summing to 2.3 min.", "Together these used 1.9 vCPU-hours.", "These runs were for 4 cuts of its faces together."]}}